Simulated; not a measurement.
{"formula": "MgZr2N3", "space_group": "Pnma", "property": "optical response and colour of a metal", "method": {"name": "r²SCAN", "program": "dft", "known_error": "In our tests on 21 metals, its reflectance near 633 nm missed the measured one by 4 percentage points in the median, but by 19 to 28 in copper, TiN and AuAl₂, and in an earlier test by 38 in VN."}, "notes": ["The spectrum is that of independent particles, without local fields or spin–orbit coupling. The free electrons' damping isn't calculated, but taken as 0.1 eV. The transitions between bands are smeared by 0.1 eV, and their lifetimes, which would smooth peaks and dips, are left out.", "A reflectance is a flat surface's at normal incidence, and the colour is that of its mirror reflection in daylight. They and ε are means over polarisations. The film is free-standing and has that mean ε, and the sunlight is AM1.5G. The sphere is far smaller than the wavelength, and a value for a range is a mean over photon energy. The dip is the lowest clear local minimum from 390 to 750 nm, and its place is only rough.", "The lowest plasmon is taken as the first energy at which ε₁ rises through zero with an ε₂ under 2, or under 5 if that zero is sharp. The strongest peak of energy loss can lie far higher."], "structure": {"cell": {"a": 6.401, "b": 4.525, "c": 9.586}, "sites": [["Mg", "4c", 0.1206, 0.25, 0.0811], ["Zr", "4c", 0.1231, 0.25, 0.7537], ["Zr", "4c", 0.1283, 0.25, 0.4166], ["N", "4c", 0.3706, 0.25, 0.5862], ["N", "4c", 0.3735, 0.25, 0.9175], ["N", "4c", 0.3781, 0.25, 0.2503]], "relaxed_in": "r²SCAN", "starting_structure": "a calculated one from the Alexandria database"}, "values": {"unscreened_plasma_energy_of_free_electrons_eV": 4.72, "least_unscreened_plasma_energy_over_polarisations_eV": 3.96, "polarisation_of_plasmon_and_onset": "along b", "lowest_plasmon_eV": 2.19, "interband_onset_eV": null, "width_of_clear_window_above_plasmon_eV": 0.82, "reflectance_percent": {"450 nm": 17, "550 nm": 9, "633 nm": 40, "650 nm": 43}, "permittivity_at_633_nm": {"ε1": -0.74, "ε2": 2.1}, "dip_in_reflectance": {"wavelength_nm": 530, "reflectance_percent": 7}, "interband_ε2": {"0.5 eV": 15, "0.75 eV": 10, "1 eV": 9.4, "1.25 eV": 5.4, "1.5 eV": 3.2, "2 eV": 1.7, "3 eV": 3.5, "5 eV": 6.2}, "plasmonic_quality_−ε1/ε2_at_633_nm": 0.36, "colour_CIELAB": {"L*": 47, "a*": 39, "b*": 0, "C*": 39}, "sunlight_absorbed_by_an_opaque_piece_percent": 49, "daylight_through_a_10_nm_film_percent": 84, "width_of_hyperbolic_range_eV": 0.0, "absorption_of_a_small_sphere_in_water_um2_per_um3": {"400 to 700 nm": 20, "700 to 1350 nm": 19}, "mean_interband_ε2_from_800_to_2500_nm": 7.9}, "ground_state": {"method": "r²SCAN", "program": "dft", "energy_above_hull_meV_per_atom": 5, "magnetic_order": "none"}, "notes_on_the_results": {"notes": ["The free electrons' plasma energy is 4.72 eV (4.0 along a, 5.8 along b and 4.2 along c). The plasmon is given for light polarised along b, where the crystal conducts best. With the transitions between bands, the lowest plasmon lies at 2.19 eV, where that polarisation's ε₁ rises through zero and ε₂, with the free electrons' part, is 0.62. By axis, the lowest plasmons are: none under 8 eV (a zero at 2.09 eV is too damped) along a, 2.19 eV along b and none under 8 eV (a zero at 1.84 eV is too damped) along c.", "For light polarised along b, the ε₂ of the transitions between bands is already over 1 at 0.3 eV, the lowest energy that is looked at, so no onset is given. But it falls under 1 higher up. Counting only energies below 5 eV, it stays there longest from 0.75 eV, and that stretch ends at 3.01 eV. It stays under 1 from the plasmon up to 3.01 eV, which is a clear window of 0.82 eV.", "At 633 nm, by axis, ε is −1.1 + 3.1i along a, −2.0 + 0.83i along b and 0.88 + 2.3i along c. Depending on the polarisation, it reflects 34% along a, 70% along b and 15% along c, a contrast of 55 points.", "Between 0.5 and 5 eV, a small sphere of it in water absorbs with its most prominent peak at 1.82 eV, where its cross-section for each volume is 92 μm² per μm³ and ε is −3.5 + 0.96i for the polarisation that absorbs most. The sphere's plasmon needs ε₁ near −3.5 and a small ε₂.", "From 1.85 eV to 2.18 eV, ε₁ is negative for one polarisation and positive for another. But to count as hyperbolic it has to be larger in size than ε₂ in both, and no such range is 0.05 eV wide. Within that stretch it comes nearest at 2.11 eV, where ε is 0.21 + 2.3i along a, −0.65 + 0.68i along b and 2.1 + 2.3i along c."]}, "run_times": {"this_property": ["r²SCAN single point with independent-particle optics (24 atoms, 210 k-points, 130 empty bands): 62 min on 16 vCPUs (AMD EPYC)."]}}